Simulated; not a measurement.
{"formula": "MgCuGa2", "space_group": "R3m", "property": "plasma frequency and Fermi velocity", "method": {"name": "r²SCAN", "program": "The DFT code and BoltzTraP2 26.3.1", "known_error": "In our tests on 28 metals, its plasma frequencies missed the measured ones by 13% in the median and were mostly too high, most of all in the magnets Fe and FeSn, at 1.7 and 2.6 times the measured."}, "notes": ["BoltzTraP2 interpolated the bands from 366 irreducible k-points. The sums over the Fermi surface are at 300 K, without spin–orbit coupling. The plasma frequency is Drude's, unscreened. All electrons are taken to have one mean free path λ, which isn't calculated. Correlations that make electrons heavier are left out."], "values": {"plasma_frequency_eV": 6.94, "rms_fermi_velocity_1e5_m_per_s": 12.2, "resistivity_times_mean_free_path_1e-16_ohm_m2": 12.8, "lowest_plasma_frequency_eV": 6.41, "highest_plasma_frequency_eV": 7.2, "resistivity_times_mean_free_path_along_best_axis_1e-16_ohm_m2": 12.1, "resistivity_times_mean_free_path_along_worst_axis_1e-16_ohm_m2": 14.3}, "structure": {"cell": {"a": 4.132, "c": 13.784}, "sites": [["Mg", "3a", 0, 0, 0], ["Cu", "3a", 0, 0, 0.1912], ["Ga", "3a", 0, 0, 0.5629], ["Ga", "3a", 0, 0, 0.787]], "relaxed_in": "r²SCAN", "starting_structure": "a calculated one from the Alexandria database"}, "ground_state": {"method": "r²SCAN", "program": "dft", "energy_above_hull_meV_per_atom": 64, "magnetic_order": "none"}, "notes_on_the_results": {"notes": ["The plasma frequency is 7.20 eV in the ab plane and 6.41 along c, with a root mean square of 6.94. On their own k-mesh, these sums have 0.21 states per eV and atom at the Fermi level.", "The resistivity times λ is 12.1 × 10⁻¹⁶ Ω m² in the ab plane and 14.3 along c, with a harmonic mean of 12.8.", "The remaining notes are on the crystal's structure and ground state.", "The crystal lies 64 meV per atom above another structure of this formula, one built by analogy with a form of MgCuAl₂, in space group Cmcm."]}, "run_times": {"this_property": ["r²SCAN single point with band energies, 3 runs (4 atoms, 675 k-points): from 21 s (bands at 146 k-points) to 24 s (bands at 366 k-points) on 4 vCPUs (Intel Xeon), summing to 68 s.", "BoltzTraP2, band interpolation and Boltzmann transport, 2 runs (4 atoms, 4 bands): 6 s (366 irreducible k-points) and 7 s (146 irreducible k-points) on 4 vCPUs (AMD EPYC).", "Together these used 5.4 vCPU-minutes."]}}